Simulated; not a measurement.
{"formula": "LuCrPoO6", "space_group": "P-31c", "property": "refractive index and optical absorption", "method": {"name": "r²SCAN by independent particles, moved to HSE06's gap, without excitons, local fields, phonons or spin–orbit coupling", "program": "dft", "known_error": "We have no test on magnets, and in our tests on 54 other crystals with direct gaps over 1.2 eV, it missed the refractive index measured below the gap by 3% on average."}, "notes": ["r²SCAN puts lutetium's filled 4f level too high, so it may form the valence top here or mix into it, where a real crystal's doesn't.", "The onsets share the error of HSE06's gap. In our tests on 44 magnetic insulators of 3d metals, HSE06 missed the measured gap, mostly an edge of absorption, by 0.7 eV on average, and was usually too wide.", "The remaining notes are on the crystal's structure and ground state.", "Nearly all the compounds of Po from which the hull is built are copies of like elements' compounds, so a missing competing phase is likelier than usual.", "r²SCAN can choose the wrong magnetic order, or give one to a crystal that really has none."], "caution": "Some of these results are doubtful; see the notes after them.", "structure": {"cell": {"a": 5.243, "c": 9.454}, "sites": [["Lu", "2b", 0, 0, 0], ["Cr", "2c", "1/3", "2/3", 0.25], ["Po", "2d", "2/3", "1/3", 0.25], ["O", "12i", -0.0204, 0.3418, 0.6354]], "relaxed_in": "r²SCAN", "starting_structure": "a guess, made by putting other elements into another crystal's structure, with its cell estimated from like compounds, by learned potentials and a fit to DFT's volumes"}, "values": {"refractive_index_at_long_wavelengths": 2.53, "electronic_permittivity": 6.4, "refractive_index_at_589_nm": 3.56, "refractive_index_at_589_nm_by_polarisation": {"across c": 4.03, "along c": 2.32}, "birefringence_at_long_wavelengths": 0.621, "birefringence_at_589_nm": 1.835, "abbe_number": null, "onset_of_direct_absorption_at_1_per_μm_eV": 1.97, "onset_above_band_gap_eV": 0.17, "onset_of_direct_absorption_at_10_per_μm_eV": 2.2, "direct_absorption_at_589_nm_per_μm": 4.2, "efficiency_of_an_ideal_solar_cell_0.5_μm_thick_by_direct_absorption_percent": 20.0}, "ground_state": {"method": "r²SCAN", "program": "dft", "energy_above_hull_meV_per_atom": 130, "magnetic_order": "antiferromagnetic"}, "notes_on_the_results": {"notes": ["Every transition is moved up by 1.24 eV, which makes the least direct gap 1.96 eV, as in HSE06. The band gap in HSE06 is 1.80 eV, and without phonons nothing is absorbed between the two.", "The transition across r²SCAN's least direct gap is forbidden or nearly so: its Kane energy 2|p|²/m is under 0.01 eV. No transition at that point up to 3.0 eV higher has a mean Kane energy of 1 eV.", "Some polarisation reaches 1 per μm at 1.96 eV, and at 2.15 eV all of them do, a spread of 0.19 eV. By axis, it is first reached at 1.96 eV across c and 2.15 eV along c.", "Up to 9 eV, the mean ε₂, smoothed by 0.1 eV, has peaks of 14 at 2.4 eV, 2.8 at 4.3 eV and 7.1 at 8.3 eV.", "Light of 589 nm lies above the direct gap, so the index there is the real part of a complex one, which we haven't tested and which can change fast with the wavelength. The mean index doesn't rise from 656 nm to 486, where it is 3.11 and 1.81, so it has no Abbe number.", "Sunlight (AM1.5G) offers 19.6 mA/cm² above the band gap of 1.80 eV, of which a film 500 nm thick on a mirror, with no reflection at its front, absorbs 14.6 by direct transitions. With only the radiative loss of a perfect absorber with that gap, a film's efficiency would be 20.0%. That is as uncertain as the absorption near the edge.", "The shift exceeds the gap that it corrects, so the strength of the absorption near the edge is uncertain. Where that absorption is strong, the index is uncertain too, even at long wavelengths. In a magnet one shift for all transitions is crude, and those within an ion's own shell, which colour many such crystals, are missing. Its magnetic order, with its orbitals, has less symmetry than the given structure, and so adds to any difference between polarisations. Domains, or warmth, would average that part out. If p, d or f levels of Po form a band edge, spin–orbit coupling mixes them, which can brighten a weak or forbidden transition, though not one that parity forbids, and can shrink the spread between polarisations.", "The order of its spins splits polarisations that the given structure makes alike, so the spread of the onsets is unsure, and the birefringence may owe something to that order.", "The remaining notes are on the crystal's structure and ground state.", "A non-collinear magnetic order, of which none was calculated, is likely to be lower.", "The ground state's band edges weren't searched for again with spin–orbit coupling, so its gap with that may be too wide.", "Without a U, the gap in r²SCAN of a compound with moments on an open d shell can be several times too narrow."]}, "run_times": {"this_property": ["HSE06 single point with band energies (36 atoms, 16 k-points, bands at 7 k-points, spin-polarised): 3.0 min on 32 vCPUs (Intel Xeon).", "r²SCAN single point with independent-particle optics, 2 runs (36 atoms, 90 k-points, spin-polarised): 1.8 min (1 k-point for the optics, 85 empty bands) and 42 min (140 empty bands, k·p interpolation between the k-points) on 16 vCPUs (Intel Xeon).", "Together these used 13 vCPU-hours."]}}